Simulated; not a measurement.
{"property": "adsorption energy", "adsorbate": "H2O", "adsorbate_name": "water", "adsorbate_formula": "H2O", "surface": "bare NiO(100)", "series": ["Adsorption of the hydrides of C, N, O and F on bare NiO(100), changing the element", "Adsorption of water and the alcohols, ROH, on bare NiO(100), changing the group R", "Adsorption of OHx on bare NiO(100), changing the number of H", "Adsorption of oxidants on bare NiO(100), changing the oxidant", "Adsorption of H2O on bare oxides, changing the oxide"], "definition": "The energy of the slab with one adsorbate, less those of the relaxed clean slab and the free adsorbate, so that a negative one means binding. It has no zero-point, thermal or spin–orbit term.", "method": "Plane-wave PAW DFT, with a dipole correction and Gaussian smearing of 0.01 eV, extrapolated to none. r²SCAN+rVV10 relaxed the slabs at a cutoff of 570 eV with the Γ point. rev-vdW-DF2, RPBE-D3 and HSE06-D3 are self-consistent single points on those structures, at 510 eV. D3 is the dftd3 library's, with zero damping for RPBE and Becke–Johnson damping for HSE06. The free adsorbate is in a box, at Γ. The DFT code's cutoffs are the middle of a smooth edge, and its single points have its search for lower electronic states. Its runs with the adsorbate are spin-polarised, with a free moment.", "slab": "The slab was cut from the bulk crystal, with 3 planes, of which the lowest is held. Its (111) planes of Ni have opposed moments, and the lattice is cubic, at that state's relaxed volume. Its back is bare and relaxed. Its cell has 48 Ni and 48 O, and one adsorbate on one side, which is 0.73 per nm².", "search": "The learned potential PET-MAD with D3 and another learned potential proposed poses from 208 starts and 24 further moves. DFT took a few steps in 8 trials, and went on to relax 3. The search was for the whole molecule, and didn't look for its reactions, whose products may lie much lower. Starts were put in contact, so a barrier may lie between the gas and a structure here.", "known_errors": "Against 25 measured energies of small molecules on bare MgO, TiO₂ and ZnO, r²SCAN+rVV10 passed our check. It missed them by 0.12 eV on average (20% of their mean), always binding too strongly, and changes between like cases by 0.08 eV (23%). The other methods' errors in the energies were 9% in rev-vdW-DF2, 17% in RPBE-D3, 24% in HSE06-D3 and 19% in ωB97M-V. None of those faces was magnetic, so this case counts as unchecked. In 76 adsorptions of molecules on silicon and, less often, its oxide and nitride, mostly weak ones, the mean differences from our values corrected to CCSD(T) were 8% (0.05 eV) for r²SCAN+rVV10, 10% for rev-vdW-DF2, 12% for ωB97M-V, 15% for RPBE-D3 and 17% for HSE06-D3. In 70 random cases, two searches that were at least as thorough as this one differed by over 0.05 eV in five (by up to 1.2 eV, or about 50%), and in a sixth only one of them found a minimum with the molecule whole. So a lower structure is missed in a few per cent or more. In 25 cases, 1.3 to 2 times the area moved the energy by 0.02 eV on average (1%), and 0.19 at most. In 27 cases on nine crystalline faces, a slab half as thick again moved it by 0.01 eV on average (1%) and 0.08 at most, but on rutile TiO₂(110) the thickness moved it by up to 0.3 eV (12%).", "notes": ["No Hubbard U is applied to Ni."], "adsorption_energy_eV": {"r²SCAN+rVV10": -0.74, "rev-vdW-DF2": -0.6, "RPBE-D3": -0.54, "HSE06-D3": -0.61}, "agreement": "The 4 functionals agree on the sign. They span 0.20 eV, or 27% of r²SCAN+rVV10's value.", "log10_of_the_desorption_rate_per_s": {"about": "Only an estimate, which takes the binding energy for the barrier. Its prefactor of 1e15 per second is assumed, and could be off by two or three powers of ten. Each 0.1 eV of error in the energy is about another, and r²SCAN+rVV10 mostly binds too strongly, so the true rate is probably higher, and may lie outside the range. A reaction may come first.", "150 °C": {"r²SCAN+rVV10": 6, "range_over_the_functionals": [6, 9]}, "300 °C": {"r²SCAN+rVV10": 8, "range_over_the_functionals": [8, 10]}}, "in_r²SCAN+rVV10": {"geometry": {"about": "A bond here is a distance within 0.4 Å of the sum of two covalent radii, or 0.3 Å with H.", "binding": "Its O is bonded to 1 Ni of the surface.", "bonds_to_the_surface": {"adsorbate O (which had bonds to 2 H) to surface Ni (which had bonds to 5 O)": {"ang": [2.11], "bond_index_ICOBI": [0.2]}}, "height_of_its_lowest_O_over_the_outermost_Ni_and_O_ang": 2.14, "its_most_changed_bonds_free_and_adsorbed_ang": {"O–H": [[0.96, 0.971], [0.96, 0.97]]}, "angles_free_and_adsorbed_deg": {"at its bonded O": [[104.4], [103.9]]}, "largest_move_in_the_slab_but_for_H_ang": {"Ni": 0.07}, "shortest_distance_to_its_periodic_images_ang": 10.21}, "parts_of_the_energy_eV": {"straining_the_slab": 0.05, "straining_the_adsorbate": 0.01, "joining_the_two_in_those_shapes": -0.8}, "rVV10's_term_within_the_whole_eV": -0.13, "bader_charges_e": {"net_on_the_adsorbate's_atoms": 0.04, "at_its_closest_bonds_before_and_after": {"adsorbate O (which had bonds to 2 H)": [-1.14, -1.16], "surface Ni (which had bonds to 5 O)": [1.25, 1.28]}}, "dipole_of_the_free_adsorbate_debye": 1.84, "shift_of_the_vacuum_level_on_adsorption_eV": -0.08, "moments_muB": {"free_adsorbate": 0.0, "clean_slab": 0.0, "slab_with_the_adsorbate": 0.0, "of_which_on_the_adsorbate_by_hirshfeld": 0.03, "sum_of_the_slab's_atoms'_sizes_clean_and_covered": [77.9, 78.0]}, "vibrations": {"about": "Harmonic and unscaled. The slab is fixed but for atoms bonded to the adsorbate (unless 6.5 or more times as heavy as their partner), so some modes are partly the slab's. The zero-point change is with all of it fixed. The adsorbed list has only modes with over 12% of their kinetic energy on the adsorbate. Modes against the surface are rough, and those under 100 cm⁻¹ aren't listed.", "free_per_cm": [3914, 3808, 1639], "adsorbed_per_cm": [3722, 3645, 1644, 592, 576, 309, 305, 173, 108], "change_of_zero_point_energy_on_adsorption_eV": 0.1}, "structure": {"about": "In Å, from the slab's nearest atom, with z along the outward normal.", "cell_ang": [[11.737, 0.0, 0.0], [0.0, 11.737, 0.0], [0.0, 0.0, 21.0]], "adsorbate": ["O -0.33 -0.01 2.08", "H -0.93 0.76 2.03", "H -0.93 -0.77 2.02"], "nearest_atoms_of_the_slab": ["Ni 0.00 0.00 0.00", "O -1.52 -1.49 -0.02", "O -1.52 1.49 -0.02", "Ni -2.98 0.00 -0.07", "Ni -0.02 -2.94 -0.07", "Ni -0.02 2.94 -0.07", "O 1.46 -1.49 -0.06", "O 1.46 1.49 -0.06", "Ni -2.97 -2.94 -0.06", "Ni -2.97 2.94 -0.06", "Ni 2.90 0.00 -0.06"]}}, "orbital_levels_from_the_vacuum_eV": {"about": "A thin slab's edges differ from a thick crystal's, and may be those of either face. An empty level within 1.2 eV of the vacuum is left out.", "r²SCAN+rVV10": {"clean_slab_over_the_whole_zone": {"highest_filled": -4.78, "lowest_empty": -2.9}, "free_adsorbate": {"highest_filled": -7.59}, "with_the_adsorbate_on_the_mesh": {"highest_filled": -4.69, "lowest_empty": -2.83, "shares_of_those_on_the_adsorbate": [0.0, 0.02]}}, "HSE06": {"clean_slab_over_the_whole_zone": {"highest_filled": -5.59, "lowest_empty": -2.0}, "free_adsorbate": {"highest_filled": -8.68}, "with_the_adsorbate_on_the_mesh": {"highest_filled": -5.53, "lowest_empty": -1.98, "shares_of_those_on_the_adsorbate": [0.0, 0.07]}}}, "runs_below": "They are those on the slab with its adsorbate, and any that ran out of memory. The references' had like inputs, and are left out with their warnings. The first steps were stopped after six on purpose, which the DFT code can call a failure.", "run_times": ["relaxations with a learned potential, and not DFT (99 atoms): 26 s on one shared H100.", "search for poses with the learned potential PET-MAD-S 1.6.0 and D3 (99 atoms): 901 s on 16 vCPUs (AMD EPYC).", "r²SCAN+rVV10 first steps from several poses in the DFT code, 2 runs (99 atoms): 593 to 673 s each on 8 vCPUs (AMD EPYC).", "r²SCAN+rVV10 relaxation, 2 runs (99 atoms): 241 to 309 s each on 8 vCPUs (AMD EPYC).", "r²SCAN+rVV10 forces at displaced structures, for vibrations, in the DFT code (99 atoms): 1,717 s on 8 vCPUs (AMD EPYC).", "r²SCAN+rVV10 single point (99 atoms): 580 s on 8 vCPUs (AMD EPYC).", "rev-vdW-DF2 and RPBE single points (99 atoms): 359 s on 8 vCPUs (AMD EPYC).", "HSE06 single point (99 atoms): 33 s on one H200."]}